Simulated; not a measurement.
{"formula": "KNaGa2Cl8", "space_group": "R-3", "property": "Bader charges", "method": {"name": "r²SCAN+rVV10, with Bader's analysis of the density", "program": "our DFT code", "known_error": "In our tests on over 100 crystals, our DFT code's and VASP's mean charges of an element differed by 0.01 e in the median, and by about 0.3 e at most, in perchlorates, where our DFT code's match a calculation with all the electrons."}, "notes": ["A Bader charge is not an oxidation state: in a salt it's usually smaller, and in an alloy it also counts how the atoms share the space.", "Our own script averages the atoms' charges, and gives any maximum of the density on a bond between two like atoms of a non-metal or metalloid to those atoms.", "The remaining notes are on the crystal's structure and ground state.", "The gap of a halide in r²SCAN+rVV10 is typically 25 to 35% too narrow, by our tests."], "values": {"mean_charges_e": {"K": 0.9, "Na": 0.89, "Ga": 1.65, "Cl": -0.64}, "mean_basin_volumes_Å3": {"K": 23.6, "Na": 9.3, "Ga": 10.9, "Cl": 32.3}}, "structure": {"cell": {"a": 6.355, "c": 26.858}, "sites": [["K", "3a", 0, 0, 0], ["Na", "3b", 0, 0, 0.5], ["Ga", "6c", 0, 0, 0.2523], ["Cl", "6c", 0, 0, 0.3334], ["Cl", "18f", -0.0065, 0.3542, 0.4394]], "relaxed_in": "r²SCAN+rVV10", "starting_structure": "a calculated one from the Alexandria database"}, "ground_state": {"method": "r²SCAN+rVV10", "program": "our DFT code", "energy_above_hull_meV_per_atom": 4, "magnetic_order": "none"}, "run_times": {"this_property": ["Our DFT code, r²SCAN+rVV10 single point with Bader charges (12 atoms, 196 k-points): 20 s on 16 vCPUs (Intel Xeon)."]}}